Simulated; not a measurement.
{"film": "amorphous In–Ga–Zn oxide (In:Ga:Zn = 1:1:2)", "defect": "an oxygen vacancy", "method": "Plane-wave PAW DFT in VASP 6.6.1, with the potentials In_d, Ga_d_GW, Zn, O and H, at 450 eV, in a periodic amorphous cell of about 72 metal atoms, made self-consistent at the one k-point (¼, ¼, ¼). Each run begins with a rough one in PBEsol, which in a charged cell gives a BRMIX warning, as it starts from neutral atoms. Every run is a single point at a structure that r²SCAN relaxed in our DFT code, in a cell that a learned potential had quenched. A defect's structure is a minimum from a search about one site. It needn't be the lowest there, nor its charge the stable one. The cell has one defect for about 100 O, and a uniform background cancels any charge. Its O are matched to the perfect film's by the least movement, which also names any vacant site, and a distance from the defect is from the nearest of that site and its H. The O K edge is the absorption of X-rays by one O's 1s electron, in the dipole approximation, as the mean of three polarisations. The cell is made self-consistent, without spin, with a whole 1s electron or half of one taken from that O and from the cell, in the meta-GGA r²SCAN or LAK. With that density held, the empty levels are found at four special k-points. A line's energy is its level, plus the cost in total energy of the whole hole in the same functional, plus one constant for each method, which puts crystalline ZnO's highest peak at 537.6 eV, the median of seven published spectra, which span 1.1 eV. Lines are Gaussians, 1 eV wide at half height, and there are no vibrations or excitations of a second electron. Everything is for 528 to 548 eV. The edge is where the cross-section first reaches 0.25 Mb, the mean energy is weighted by it, and a peak is a maximum that stands out by 3% of the highest. An initial-state shift is the depth of r²SCAN's 1s level with no hole, less the mean in the perfect cell. For that, the levels of the half of the atoms that lie furthest from the defect are aligned with the perfect cell's. The O is the hydroxyl's, or at a vacancy the one within 4 Å whose level the vacancy changes most, up or down. It's compared with the O at the same site of the perfect film. A film's spectrum would be the mean over all its O. The initial-state shifts aren't corrected for the charged defect's periodic images or background. In, Ga and Zn count as bonded to O within 2.65, 2.35 and 2.5 Å, and to H within 2.45, 2.2 and 2.25, and H to O within 1.3.", "film's_making": "The film is modelled by 8 cubic, periodic and stoichiometric cells of 162 atoms, with no surface and no hydrogen of their own. A learned potential cooled each from a melt, at 30 K/ps from 1,900 to 700 K, at no pressure. Most compositions were cooled more slowly, but those like this one then tend to crystallise. r²SCAN relaxed the cells to zero pressure, though a cube keeps a shear stress of about 1 GPa, and aged them: it put a vacancy (neutral, and +2) or a proton at each O, or a hydride beside each metal atom, relaxed, undid that and relaxed again, and kept any form that was over 0.04 eV lower with no O–O or metal–metal bond. A wider search can still find lower ones. A sputtered or ALD film isn't made so, and its structure may differ.", "known_errors": "At three sites in r²SCAN with a whole hole, a 3×3×3 mesh in place of the four k-points changed the cross-section by 1% on average, and moved the edge and peaks by at most 0.1 eV, though a faint peak can come or go. No larger cell was tried, and no second code has repeated a spectrum.", "lab_check": "Six measured peaks of crystalline β-Ga₂O₃, In₂O₃ and Mg(OH)₂ were compared with our nearest ones. On the scale that we had fixed beforehand, from the highest peaks of ZnO and MgO, r²SCAN's with a whole hole were 1.0 eV off on average, or 30% of the peaks' spacing, which misses our bar of 15%. That matched different peaks of MgO, so after seeing the spectra we set the scale here on ZnO alone. On it the miss is 0.5 eV (15%) with a whole hole in either functional, which is no fresh test. Half a hole does as well on the oxides, but gives no separate first peak in the hydroxide. The heights weren't checked, and we found no measured spectrum of a film like these or of a defect.", "series": "O K edges: oxygen vacancies in amorphous In–Ga–Zn oxide (In:Ga:Zn = 1:1:2)", "cell": {"name": "cell 7, site 89", "atoms_with_no_defect": "In18 Ga18 Zn36 O90", "side_Å": 12.91, "film's_density_g/cm³": 5.67}, "charge": "+2", "metals_about_the_vacant_site_in_the_perfect_film": "In2Ga", "atoms_within_4_Å_of_the_defect_or_described_below,_by_their_numbers_in_this_cell,_xyz_in_Å": "the vacant site: 0.00 0.00 0.00; O 75: 1.52 1.26 -1.04; In 6: 0.47 -0.04 -2.23; In 17: 1.10 1.80 0.98; O 83: -2.63 0.87 -0.28; O 117: -1.50 -0.88 -2.40; O 76: -0.71 2.81 0.78; O 135: 0.64 0.83 2.86; O 99: 1.25 -2.04 -2.13; Ga 23: -0.35 -0.68 3.11; O 149: 0.08 -2.30 2.34; O 151: -2.56 -1.96 0.68; O 132: -2.05 -0.02 2.62; Ga 27: -3.14 -0.20 1.11; Ga 19: -2.01 2.62 -0.50; O 91: 3.07 1.01 1.19; Zn 51: -2.64 -2.00 -1.25; O 80: -1.56 2.38 -2.29; Zn 62: -2.69 0.77 -2.35; Ga 30: -1.33 -3.12 1.46", "about_this_form": ["A wider search in r²SCAN has since found a lower form at this site and charge.", "The film doesn't go back once this defect is undone, so its changes include a lasting rearrangement."], "O": "atom 132", "is": "the most changed O within 4 Å", "neighbours_(and_how_many_O_each_metal_has)": "Zn at 1.86 Å (3 O), Ga at 1.87 Å (4 O), Ga at 1.89 Å (4 O)", "from_the_defect_Å": 3.33, "in_the_perfect_film": "Ga at 1.84 Å (4 O), Ga at 1.85 Å (4 O), Zn at 2.01 Å (4 O)", "moved_from_there_Å": 0.16, "initial-state_shift_in_r²SCAN_eV": 0.74, "of_which_the_change_from_the_perfect_film_eV": 0.85, "absorption_in_the_perfect_film": {"cross-section_in_Mb_at_every_0.5_eV_from_528_eV": {"r²SCAN, whole hole": "0.00 0.00 0.00 0.00 0.00 0.01 0.03 0.07 0.14 0.25 0.43 0.64 0.90 1.11 1.11 0.99 0.92 0.92 1.02 0.96 0.78 0.68 0.57 0.52 0.51 0.50 0.45 0.42 0.42 0.41 0.38 0.37 0.39 0.41 0.41 0.38 0.38 0.41 0.42 0.40 0.35", "r²SCAN, half a hole": "0.00 0.00 0.00 0.00 0.00 0.02 0.05 0.09 0.14 0.22 0.32 0.47 0.68 0.87 1.02 1.02 0.92 1.05 1.30 1.24 1.07 0.93 0.77 0.71 0.71 0.67 0.60 0.57 0.55 0.50 0.46 0.47 0.50 0.50 0.47 0.45 0.48 0.52 0.50 0.44 0.38", "LAK, whole hole": "0.00 0.00 0.00 0.00 0.00 0.01 0.03 0.08 0.16 0.29 0.47 0.68 0.92 1.10 1.06 0.98 0.91 0.89 0.96 0.88 0.73 0.64 0.54 0.49 0.49 0.47 0.43 0.41 0.43 0.42 0.37 0.36 0.39 0.41 0.39 0.37 0.37 0.40 0.41 0.37 0.33"}, "peaks_in_eV_(and_Mb)": {"r²SCAN, whole hole": "534.7 (1.14), 537.1 (1.03), 544.6 (0.41), 546.9 (0.42)", "r²SCAN, half a hole": "535.2 (1.05), 537.1 (1.32), 544.2 (0.50), 546.6 (0.52)", "LAK, whole hole": "534.6 (1.10), 537.0 (0.96), 544.5 (0.41), 546.8 (0.41)"}, "edge_eV": {"r²SCAN, whole hole": 532.48, "r²SCAN, half a hole": 532.66, "LAK, whole hole": 532.38}, "mean_energy_eV": {"r²SCAN, whole hole": 538.79, "r²SCAN, half a hole": 539.24, "LAK, whole hole": 538.73}}, "absorption_with_the_defect": {"cross-section_in_Mb_at_every_0.5_eV_from_528_eV": {"r²SCAN, whole hole": "0.00 0.00 0.00 0.00 0.00 0.00 0.00 0.03 0.10 0.31 0.57 0.73 0.89 1.01 1.00 0.99 0.91 0.80 0.75 0.76 0.79 0.73 0.69 0.66 0.59 0.55 0.51 0.46 0.41 0.43 0.43 0.38 0.35 0.34 0.36 0.39 0.39 0.36 0.34 0.37 0.40", "r²SCAN, half a hole": "0.00 0.00 0.00 0.00 0.00 0.00 0.01 0.05 0.15 0.31 0.45 0.58 0.75 0.85 0.89 0.98 1.01 0.96 0.95 0.99 0.96 0.90 0.91 0.87 0.78 0.71 0.64 0.56 0.57 0.59 0.54 0.47 0.44 0.44 0.45 0.46 0.42 0.40 0.42 0.45 0.45", "LAK, whole hole": "0.00 0.00 0.00 0.00 0.00 0.00 0.01 0.04 0.15 0.40 0.63 0.76 0.91 0.95 0.93 0.96 0.87 0.77 0.73 0.74 0.76 0.69 0.65 0.61 0.55 0.51 0.48 0.43 0.41 0.43 0.42 0.37 0.34 0.34 0.36 0.38 0.37 0.34 0.34 0.37 0.39"}, "peaks_in_eV_(and_Mb)": {"r²SCAN, whole hole": "534.6 (1.02), 537.9 (0.79), 542.7 (0.44), 545.8 (0.40)", "r²SCAN, half a hole": "535.9 (1.02), 537.6 (1.00), 542.4 (0.59)", "LAK, whole hole": "534.3 (0.96), 535.4 (0.96), 537.9 (0.76), 545.5 (0.38)"}, "edge_eV": {"r²SCAN, whole hole": 532.39, "r²SCAN, half a hole": 532.31, "LAK, whole hole": 532.23}, "mean_energy_eV": {"r²SCAN, whole hole": 538.8, "r²SCAN, half a hole": 539.2, "LAK, whole hole": 538.71}}, "change_from_the_perfect_film_eV": {"edge": {"r²SCAN, whole hole": -0.09, "r²SCAN, half a hole": -0.35, "LAK, whole hole": -0.15}, "mean energy": {"r²SCAN, whole hole": 0.01, "r²SCAN, half a hole": -0.04, "LAK, whole hole": -0.02}}, "run_times": ["r²SCAN ground state, with core levels and field gradients, in VASP, 2 runs (161 to 162 atoms): 623 to 710 s each on 16 vCPUs (AMD EPYC).", "r²SCAN single point with a core hole, and its absorption at that density, in VASP, 2 runs (161 to 162 atoms): 1,488 to 1,951 s each on 16 vCPUs (Intel Xeon).", "r²SCAN single point with half a core hole, and its absorption at that density, in VASP, 2 runs (161 to 162 atoms): 1,904 to 2,356 s each on 16 vCPUs (AMD EPYC, Intel Xeon).", "LAK single point with a core hole, and its absorption at that density, in VASP, 2 runs (161 to 162 atoms): 2,265 to 3,104 s each on 16 vCPUs (AMD EPYC, Intel Xeon).", "LAK ground state, with core levels and field gradients, in VASP, 2 runs (161 to 162 atoms): 796 to 1,087 s each on 16 vCPUs (AMD EPYC)."]}